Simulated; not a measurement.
{"formula": "C16H12CdN10S2", "space_group": "P-1", "property": "electric field gradients and quadrupole couplings", "method": {"name": "r²SCAN+rVV10", "program": "dft", "known_error": "In our tests on 74 crystals, 83 quadrupole couplings of various elements lay typically 10% from the measured ones, and within 25% four times in five, though small ones can be far off."}, "notes": ["The gradients are for atoms at rest. Vzz is the tensor's principal value of largest size. A coupling is the size of eQVzz/h, for the isotope's tabulated quadrupole moment Q (Stone, IAEA, INDC(NDS)-0833, 2021). A site's number counts its element's sites in the structure's order.", "Our tests had no ²H, and no ¹⁴N in a molecule. Where water or a CH₃, NH₃ or NH₄ group turns, a measured coupling is an average, and can be far smaller.", "The remaining notes are on the crystal's structure and ground state.", "The gap in r²SCAN+rVV10 is typically 20 to 30% too narrow, by our tests."], "values": {"sites": {"Cd": {"Vzz_1e21_V_per_m2": 8.72, "asymmetry": 0.54}, "C1": {"Vzz_1e21_V_per_m2": -2.58, "asymmetry": 0.17}, "C2": {"Vzz_1e21_V_per_m2": -2.54, "asymmetry": 0.05}, "C3": {"Vzz_1e21_V_per_m2": 3.78, "asymmetry": 0.02}, "C4": {"Vzz_1e21_V_per_m2": 2.88, "asymmetry": 0.06}, "C5": {"Vzz_1e21_V_per_m2": 2.58, "asymmetry": 0.31}, "C6": {"Vzz_1e21_V_per_m2": -2.81, "asymmetry": 0.08}, "C7": {"Vzz_1e21_V_per_m2": 3.05, "asymmetry": 0.72}, "C8": {"Vzz_1e21_V_per_m2": -3.25, "asymmetry": 0.03}, "N1": {"Vzz_1e21_V_per_m2": -7.25, "asymmetry": 0.7, "Vzz_axis": "at 40° to its shortest bond (to C)", "isotope": "14N", "quadrupole_coupling_size_MHz": 3.58, "highest_NQR_line_MHz": 3.31}, "N2": {"Vzz_1e21_V_per_m2": -4.59, "asymmetry": 0.15, "Vzz_axis": "at 88° to its shortest bond (to C)", "isotope": "14N", "quadrupole_coupling_size_MHz": 2.27, "highest_NQR_line_MHz": 1.79}, "N3": {"Vzz_1e21_V_per_m2": -9.27, "asymmetry": 0.17, "Vzz_axis": "at 60° to its shortest bond (to C)", "isotope": "14N", "quadrupole_coupling_size_MHz": 4.58, "highest_NQR_line_MHz": 3.64}, "N4": {"Vzz_1e21_V_per_m2": -9.52, "asymmetry": 0.46, "Vzz_axis": "at 39° to its shortest bond (to C)", "isotope": "14N", "quadrupole_coupling_size_MHz": 4.71, "highest_NQR_line_MHz": 4.07}, "N5": {"Vzz_1e21_V_per_m2": -3.46, "asymmetry": 0.18, "Vzz_axis": "towards a neighbouring C", "isotope": "14N", "quadrupole_coupling_size_MHz": 1.71, "highest_NQR_line_MHz": 1.36}, "H1": {"Vzz_1e21_V_per_m2": 2.84, "asymmetry": 0.06, "isotope": "2H", "quadrupole_coupling_size_MHz": 0.196, "highest_NQR_line_MHz": 0.15}, "H2": {"Vzz_1e21_V_per_m2": 2.8, "asymmetry": 0.04, "isotope": "2H", "quadrupole_coupling_size_MHz": 0.193, "highest_NQR_line_MHz": 0.147}, "H3": {"Vzz_1e21_V_per_m2": 2.92, "asymmetry": 0.06, "isotope": "2H", "quadrupole_coupling_size_MHz": 0.202, "highest_NQR_line_MHz": 0.155}, "H4": {"Vzz_1e21_V_per_m2": 2.83, "asymmetry": 0.08, "isotope": "2H", "quadrupole_coupling_size_MHz": 0.196, "highest_NQR_line_MHz": 0.151}, "H5": {"Vzz_1e21_V_per_m2": 2.72, "asymmetry": 0.1, "isotope": "2H", "quadrupole_coupling_size_MHz": 0.188, "highest_NQR_line_MHz": 0.146}, "H6": {"Vzz_1e21_V_per_m2": 2.77, "asymmetry": 0.07, "isotope": "2H", "quadrupole_coupling_size_MHz": 0.192, "highest_NQR_line_MHz": 0.147}, "S": {"Vzz_1e21_V_per_m2": 20.9, "asymmetry": 0.26, "isotope": "33S", "quadrupole_coupling_size_MHz": 35.0, "highest_NQR_line_MHz": 17.7}}}, "structure": {"cell": {"a": 5.705, "b": 8.156, "c": 10.17, "alpha": 86.59, "beta": 80.99, "gamma": 90.79}, "sites": [["Cd", "1a", 0, 0, 0], ["C", "2i", 0.0106, 0.596, 0.6704], ["C", "2i", 0.0628, 0.3509, 0.8174], ["C", "2i", 0.0883, 0.2013, 0.4866], ["C", "2i", 0.1413, 0.7881, 0.4447], ["C", "2i", 0.158, 0.3003, 0.3714], ["C", "2i", 0.2408, 0.5034, 0.1134], ["C", "2i", 0.2921, 0.6766, 0.4944], ["C", "2i", 0.4615, 0.0542, 0.1632], ["N", "2i", 0.0519, 0.723, 0.0733], ["N", "2i", 0.0503, 0.5097, 0.213], ["N", "2i", 0.2293, 0.5816, 0.6064], ["N", "2i", 0.2447, 0.6303, 0.0282], ["N", "2i", 0.2895, 0.0722, 0.1149], ["H", "2i", 0.2015, 0.8633, 0.3539], ["H", "2i", 0.2137, 0.1183, 0.5232], ["H", "2i", 0.2205, 0.3087, 0.7579], ["H", "2i", 0.338, 0.2997, 0.3186], ["H", "2i", 0.3665, 0.4051, 0.1051], ["H", "2i", 0.4709, 0.66, 0.4427], ["S", "2i", 0.3023, 0.9634, 0.7658]], "relaxed_in": "r²SCAN+rVV10", "starting_structure": "a measured one from the Crystallography Open Database"}, "ground_state": {"method": "r²SCAN+rVV10", "program": "dft", "energy_above_hull_meV_per_atom": 259, "magnetic_order": "none"}, "notes_on_the_results": {"notes": ["By Löwdin's projections, N1's p orbital along the axis of Vzz holds 1.53 electrons, and the two across it 1.15 each on average; N3's p orbital along the axis of Vzz holds 1.61 electrons, and the two across it 1.15 each on average; N4's p orbital along the axis of Vzz holds 1.55 electrons, and the two across it 1.10 each on average. These counts move charge from anions to cations, so they compare only between sites with like neighbours, and to about 0.03 electron. In our tests such counts followed large changes of a gradient, but not always those of about 10%.", "The remaining notes are on the crystal's structure and ground state.", "Its volume ends 5% smaller than in the measured structure from which it began. The calculation leaves out thermal and zero-point expansion."]}, "run_times": {"this_property": ["r²SCAN+rVV10 single point with electric field gradients (41 atoms, 90 k-points): 19 s on 16 vCPUs (AMD EPYC).", "r²SCAN+rVV10 single point (41 atoms, 90 k-points): 40 s on 16 vCPUs (AMD EPYC).", "Together these used 16 vCPU-minutes."]}}